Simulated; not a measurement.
{"subject": "γ-InSe with P on 3.12% of the Se sites (5.3×10²⁰ cm⁻³)", "series": ["Dopants on 3.12% of the Se sites of γ-InSe (5.3×10²⁰ cm⁻³)", "P on Se in γ-InSe"], "host": {"name": "γ-InSe", "space_group": "R3m", "conventional_vectors_ang": {"a": [4.019, 0.0, 0.0], "b": [-2.01, 3.481, 0.0], "c": [0.0, 0.0, 25.252]}, "about": "Its lattice was relaxed beforehand in our DFT code, with r²SCAN+rVV10. It's the bulk layered crystal, and not a monolayer. Where the cell has several layers, only one holds a dopant.", "conduction_edge_at": "Z", "valence_edge_at": "Z"}, "cell": {"about": "One neutral dopant in a periodic cell with the undoped lattice, so the dopants form an ordered array, all of them substitutional, with no pairs, clusters or compensating defects. It doesn't show whether so much can be dissolved, or how much of it would be active in a real sample. In particular, one neutral dopant can't form a negative DX centre by taking another's electron.", "formula": "In32Se31P", "nearest_dopants_apart_ang": 12.5, "vectors_ang": [[-8.038, 4.641, 8.417], [-8.038, -4.641, -8.417], [0.0, -9.282, 8.417]]}, "structure": {"method": "r²SCAN+rVV10 in VASP 6.6.1 (our patched build), on a k-mesh of 3×3×3, through Γ, with our own optimiser. PBEsol first relaxed 12 starts with no symmetry in a cell of 64 atoms: the dopant on each of the 2 distinct sites, and on the best one or two, with its neighbours moved out or in, with a bond broken in either of two ways, and shaken. r²SCAN+rVV10 then relaxed the lowest few there, each with the symmetry that it nearly had, and the best once more with no symmetry and a bond stretched. A form with less symmetry is taken only if it's lower by about 0.03 eV. In r²SCAN+rVV10, a dopant whose valence differs from the replaced atom's began with a moment, and unless one is given lost it, or was lower without it. A hybrid's own relaxation, which wasn't run, might trap a carrier that this leaves free.", "site": "Se 3a, beside 3 In (in its layer's lower half, along z)", "point_group": "3m", "keeps_the_site's_symmetry": true, "dopant's_move_ang": 0.06, "bonds_ang": ["In 2.511", "In 2.511", "In 2.511"], "the_replaced_atom's_bonds_ang": ["In 2.645", "In 2.645", "In 2.645"], "atoms_near_the_dopant_ang": ["P 0.000 0.000 0.000", "In -1.907 1.101 1.208", "In 1.907 1.101 1.208", "In 0.000 -2.202 1.208", "Se -2.010 -1.161 -2.995", "Se 0.000 2.321 -2.994", "Se 2.010 -1.161 -2.995", "Se -2.022 -3.506 0.066", "Se 2.025 3.503 0.066", "Se -2.025 3.504 0.066", "Se -4.047 0.002 0.066", "Se 2.021 -3.506 0.066", "Se 4.047 0.002 0.066"], "other_forms": [{"energy_over_it_eV": 0.01, "site": "Se 3a, beside 3 In (in its layer's upper half, along z)", "point_group": "3m", "keeps_the_site's_symmetry": true, "dopant's_move_ang": 0.06, "bonds_ang": ["In 2.514", "In 2.514", "In 2.514"]}], "notes": ["Another site or form lies close, and the other methods might prefer it."]}, "lattice_strain": {"method": "r²SCAN+rVV10 in VASP 6.6.1 (our patched build): the doped cell's stress, less the undoped cell's and corrected for the plane waves' cutoff and the forces left on its atoms, over the host's stiffness. This is the strain that would free the cell, to first order, averaged over the dopant's orientations. It includes the free carriers' own effect. The bands below are at the undoped lattice, and the gap's further change is the undoped host's under this strain, in r²SCAN+rVV10.", "known_error": "Against measured lattices, for 17 dopants in Si, Ge, diamond, GaAs, GaSb and two oxides, the median error in the strain over the dopants' density was 0.25 Å³, or 9%, with every sign right, which passed our check. In those oxides, Nb's in SrTiO₃ was 1% too large, and Sn's in In₂O₃ 37% too small. It has no layered host.", "mean_linear_strain_percent": -0.24, "by_axis_percent": {"across c": 0.275, "along c": -1.269}, "linear_strain_over_the_dopants'_density_ang3": -4.52, "gap's_further_change_eV": -0.111}, "bands": {"method": "Each method is a self-consistent run in VASP 6.6.1 (our patched build) on the structure above, with a Gaussian smearing of 0.08 eV and no spin–orbit coupling. Our own script unfolds its orbitals by projecting them on the host's Bloch states. A doped cell's band edge is where most of the weight of the host's edge state has gone, so the dopant's own states may lie in the gap beyond it. Where the dopant splits degenerate states, an edge or valley is the mean of those that fold onto one k-point of the cell. Changes are from the same cell with no dopant, and an edge's own shift is against the mean potential at the cores of the host's atoms beyond the dopant's neighbours. A share on an atom is that of the weight within all the atoms' spheres. Carriers count as free where over half of their orbital (or 35%, if that gives a whole number of them) lies on the host's few states nearest the edge, or nearly all on its nearest dozen, and the edge itself holds some. Two filled orbitals that share one such state evenly count as one. The plane waves reach 330 eV, with the PAW files In_d_GW, P_GW and Se_GW. The undoped host's Fermi surface for that many carriers comes from fine k-meshes of its primitive cell, in the same method, at 0 K, and gives the rigid bands' values. The unfolded band's shift and slope at 4 pairs of k-points then give the values with the dopant, and those with the same carriers in a uniform background in its place. Those points lie away from the array's Bragg planes, on HSE06's surface for the nearest of 0.5, 1, 2 or 3 carriers in the cell. An ordered array also slows an orbital just by mixing in the host's states that it folds nearby, as a random alloy wouldn't. So the slope is divided by that which the same mixture of up to 14 of the nearest would have in the rigid bands. The Fermi level and the edges keep the array's repulsion between those states, except among nearly level ones, whose mean is taken. The optical mass is ne²/ε₀ωp², with ωp unscreened, so a measured plasma edge lies lower by about √ε∞. It has no enhancement by phonons. None of these functionals has the carriers' dynamical screening, which narrows a real doped crystal's gap, and only the hybrid has part of their exchange. The absorption edge is the lowest vertical transition that the carriers don't block, whether or not it's allowed, with no excitons or band tails. The band that holds no carriers is taken to shift as its edge does. The array folds host states near the valence edge onto each other, and the dopant's self-consistent potential mixes them. The scattering potential is the root-mean-square matrix element between those that first become nearly level, about 0.36 eV from the edge and 0.52 Å⁻¹ apart, times the cell's volume. Where a second band is nearly level at the same wavevector, the mean includes the element with it too, which may be zero by symmetry. In the Born approximation the rate of scattering between them goes as its square. It isn't a mobility, and says nothing of scattering between other states. It's left out where the dopant mixes them strongly with further levels.", "known_error": "The masses missed our check against measured plasma energies: for 10 pairs of host and dopant, HSE06's median error was 32%, and the meta-GGAs' 19 to 34%. In HSE06, Mo in In₂O₃ got no mass, and counts as a miss. P in Ge was within 1%, Sn in In₂O₃ about 10% too light, C in GaAs 45% too heavy, and Nb in SrTiO₃ 65% too light. Two labs' masses for Al in ZnO themselves differ by a factor of 1.8. The rise of the absorption edge, or of the Fermi level over the valence edge, missed our check: for 10 donors in oxides and GaN, HSE06's was always above the measured one, by a median of 0.24 eV, or 82%, and the meta-GGAs' by 0.23 to 0.29 eV. It had the right order in 39 of the 41 pairs of one lab's samples that differ by over 0.05 eV. The gap's narrowing by carriers missed our check: for Si in β-Ga₂O₃ and Zn in GaAs, HSE06 gave only about 12% of that inferred from measurements, and the meta-GGAs about 5%. In our tests on F in ZnO and Al in Si, a cutoff of 620 eV with finer grids moved the meta-GGAs' change of gap, Fermi level and mass by at most 1%. For Al in 54 atoms of Si, a finer k-mesh moved HSE06's by 3%, 1% and under 1%. The array's shape matters. For 147 dopants in two shapes of cell, scaled to one concentration, r²SCAN's change of gap differed by a median of 0.012 eV (28% of it), and for one in ten by over 0.04 eV, or more than its own size. Between two shapes of cell, for 120 donors and acceptors in r²SCAN, the dopant's effect on the Fermi level differed by a median of 0.006 eV (2% of its depth), and for one in ten by over 0.04 eV (9%). Its effect on the mass differed by under 4% of the mass for nine in ten. ", "HSE06, a screened hybrid": {"k_mesh": "2×2×2, shifted off Γ", "spin": "It was run without spin.", "outcome": "Each dopant gives 1 free hole to the host's valence band, or 5.3×10²⁰ cm⁻³.", "undoped_gap_eV": 1.118, "gap_change_eV": -0.136, "conduction_edge": {"shift_eV": 0.056, "weight_kept_percent": 99, "on_the_dopant_percent": 1.2}, "valence_edge": {"shift_eV": 0.192, "weight_kept_percent": 89, "on_the_dopant_percent": 9.1, "split_between": [{"shift_eV": -0.518, "weight_percent": 10}, {"shift_eV": 0.192, "weight_percent": 89}]}, "free_holes": {"with_the_dopant": {"fermi_level_below_the_valence_edge_eV": 0.292, "fermi_level_below_the_conduction_edge_eV": 1.273, "absorption_edge's_rise_eV": 0.441, "optical_mass_in_electron_masses": 0.521, "unscreened_plasma_energy_eV": 1.19}, "undoped_in_a_uniform_background": {"gap_change_eV": -0.032, "fermi_level_below_the_valence_edge_eV": 0.333, "absorption_edge's_rise_eV": 0.586, "optical_mass_in_electron_masses": 0.515, "unscreened_plasma_energy_eV": 1.19}, "undoped_with_rigid_bands": {"fermi_level_below_the_valence_edge_eV": 0.32, "absorption_edge's_rise_eV": 0.606, "optical_mass_in_electron_masses": 0.528, "optical_mass_by_axis": {"across c": 1.33, "along c": 0.239}, "unscreened_plasma_energy_eV": 1.18, "states_at_the_fermi_level_per_eV_cm3": 2.8e+21}}, "band_at_the_fermi_surface": {"slope_over_the_undoped_band's": 1.01, "at_each_pair_of_k_points": [1.02, 1.02, 1.0, 1.02], "with_only_the_seven_nearest_put_down_to_the_array": 0.98, "with_the_array's_own_slowing": 0.71, "weight_kept_percent": 69, "on_the_dopant_percent": 15.0, "mostly_in_its_shell": "p", "on_the_replaced_atom_when_undoped_percent": 2.2}, "scattering_potential_for_holes_eV_ang3": 250.0, "notes": ["The mass with the dopant is rough, and may change much with the cell, since the band keeps only 69% of its weight at the sampled k-points."]}, "r²SCAN, a meta-GGA": {"k_mesh": "4×4×4, shifted off Γ", "spin": "It was run without spin.", "outcome": "Each dopant gives 1 free hole to the host's valence band, or 5.3×10²⁰ cm⁻³.", "undoped_gap_eV": 0.809, "gap_change_eV": -0.072, "conduction_edge": {"shift_eV": 0.053, "weight_kept_percent": 99, "on_the_dopant_percent": 1.1}, "valence_edge": {"shift_eV": 0.125, "weight_kept_percent": 91, "on_the_dopant_percent": 8.2, "split_between": [{"shift_eV": -0.532, "weight_percent": 8}, {"shift_eV": 0.125, "weight_percent": 91}]}, "free_holes": {"with_the_dopant": {"fermi_level_below_the_valence_edge_eV": 0.279, "fermi_level_below_the_conduction_edge_eV": 1.017, "absorption_edge's_rise_eV": 0.488, "optical_mass_in_electron_masses": 0.554, "unscreened_plasma_energy_eV": 1.15}, "undoped_in_a_uniform_background": {"gap_change_eV": 0.017, "fermi_level_below_the_valence_edge_eV": 0.311, "absorption_edge's_rise_eV": 0.609, "optical_mass_in_electron_masses": 0.549, "unscreened_plasma_energy_eV": 1.15}, "undoped_with_rigid_bands": {"fermi_level_below_the_valence_edge_eV": 0.312, "absorption_edge's_rise_eV": 0.593, "optical_mass_in_electron_masses": 0.546, "optical_mass_by_axis": {"across c": 1.37, "along c": 0.248}, "unscreened_plasma_energy_eV": 1.16, "states_at_the_fermi_level_per_eV_cm3": 2.9e+21}, "rigid_bands'_change_with_spin_orbit_coupling": {"fermi_level's_depth_eV": 0.013, "optical_mass_percent": 1}}, "band_at_the_fermi_surface": {"slope_over_the_undoped_band's": 0.99, "at_each_pair_of_k_points": [0.99, 0.98, 0.97, 1.0], "with_only_the_seven_nearest_put_down_to_the_array": 0.96, "with_the_array's_own_slowing": 0.72, "weight_kept_percent": 73, "on_the_dopant_percent": 14.0, "mostly_in_its_shell": "p", "on_the_replaced_atom_when_undoped_percent": 2.2}, "scattering_potential_for_holes_eV_ang3": 200.0}, "TASK, a meta-GGA made for band gaps": {"k_mesh": "4×4×4, shifted off Γ", "spin": "It was run without spin.", "outcome": "Each dopant gives 1 free hole to the host's valence band, or 5.3×10²⁰ cm⁻³.", "undoped_gap_eV": 1.483, "gap_change_eV": -0.084, "conduction_edge": {"shift_eV": 0.054, "weight_kept_percent": 99, "on_the_dopant_percent": 1.2}, "valence_edge": {"shift_eV": 0.139, "weight_kept_percent": 90, "on_the_dopant_percent": 9.1, "split_between": [{"shift_eV": -0.542, "weight_percent": 9}, {"shift_eV": 0.139, "weight_percent": 90}]}, "free_holes": {"with_the_dopant": {"fermi_level_below_the_valence_edge_eV": 0.283, "fermi_level_below_the_conduction_edge_eV": 1.682, "absorption_edge's_rise_eV": 0.469, "optical_mass_in_electron_masses": 0.59, "unscreened_plasma_energy_eV": 1.11}, "undoped_in_a_uniform_background": {"gap_change_eV": 0.018, "fermi_level_below_the_valence_edge_eV": 0.324, "absorption_edge's_rise_eV": 0.612, "optical_mass_in_electron_masses": 0.58, "unscreened_plasma_energy_eV": 1.12}, "undoped_with_rigid_bands": {"fermi_level_below_the_valence_edge_eV": 0.325, "absorption_edge's_rise_eV": 0.595, "optical_mass_in_electron_masses": 0.578, "optical_mass_by_axis": {"across c": 1.32, "along c": 0.272}, "unscreened_plasma_energy_eV": 1.13, "states_at_the_fermi_level_per_eV_cm3": 2.8e+21}}, "band_at_the_fermi_surface": {"slope_over_the_undoped_band's": 0.98, "at_each_pair_of_k_points": [0.98, 0.97, 0.98, 0.99], "with_only_the_seven_nearest_put_down_to_the_array": 0.95, "with_the_array's_own_slowing": 0.72, "weight_kept_percent": 70, "on_the_dopant_percent": 16.0, "mostly_in_its_shell": "p", "on_the_replaced_atom_when_undoped_percent": 2.3}, "scattering_potential_for_holes_eV_ang3": 220.0}, "LAK, a meta-GGA made for gaps and bonding": {"k_mesh": "4×4×4, shifted off Γ", "spin": "It was run without spin.", "outcome": "Each dopant gives 1 free hole to the host's valence band, or 5.3×10²⁰ cm⁻³.", "undoped_gap_eV": 1.15, "gap_change_eV": -0.079, "conduction_edge": {"shift_eV": 0.055, "weight_kept_percent": 99, "on_the_dopant_percent": 1.0}, "valence_edge": {"shift_eV": 0.134, "weight_kept_percent": 90, "on_the_dopant_percent": 8.8, "split_between": [{"shift_eV": -0.515, "weight_percent": 9}, {"shift_eV": 0.134, "weight_percent": 90}]}, "free_holes": {"with_the_dopant": {"fermi_level_below_the_valence_edge_eV": 0.274, "fermi_level_below_the_conduction_edge_eV": 1.345, "absorption_edge's_rise_eV": 0.466, "optical_mass_in_electron_masses": 0.57, "unscreened_plasma_energy_eV": 1.13}, "undoped_in_a_uniform_background": {"gap_change_eV": 0.011, "fermi_level_below_the_valence_edge_eV": 0.309, "absorption_edge's_rise_eV": 0.592, "optical_mass_in_electron_masses": 0.561, "unscreened_plasma_energy_eV": 1.14}, "undoped_with_rigid_bands": {"fermi_level_below_the_valence_edge_eV": 0.31, "absorption_edge's_rise_eV": 0.581, "optical_mass_in_electron_masses": 0.559, "optical_mass_by_axis": {"across c": 1.41, "along c": 0.254}, "unscreened_plasma_energy_eV": 1.14, "states_at_the_fermi_level_per_eV_cm3": 2.9e+21}}, "band_at_the_fermi_surface": {"slope_over_the_undoped_band's": 0.98, "at_each_pair_of_k_points": [0.98, 0.98, 0.97, 0.99], "with_only_the_seven_nearest_put_down_to_the_array": 0.95, "with_the_array's_own_slowing": 0.71, "weight_kept_percent": 71, "on_the_dopant_percent": 15.0, "mostly_in_its_shell": "p", "on_the_replaced_atom_when_undoped_percent": 2.2}, "scattering_potential_for_holes_eV_ang3": 210.0}, "agreement": "The methods agree on the number of free carriers. At the undoped lattice the gap narrows in HSE06, r²SCAN, TASK and LAK. Against the rigid bands', the optical mass changes by no more than 8% in HSE06, r²SCAN, TASK and LAK."}, "run_times": ["PBEsol relaxation of a doped cell in VASP, 12 runs (64 atoms): 344 to 874 s each on 8 vCPUs (AMD EPYC).", "r²SCAN+rVV10 relaxation of a doped cell in VASP, 3 runs (64 atoms): 1,170 to 6,111 s each on 32 vCPUs (AMD EPYC, Intel Xeon).", "r²SCAN bands of the doped cell in VASP (64 atoms): 2,207 s on 32 vCPUs (Intel Xeon).", "r²SCAN+rVV10 stress of the doped cell in VASP (64 atoms): 1,602 s on 32 vCPUs (AMD EPYC).", "r²SCAN+rVV10 stress of the undoped cell in VASP (64 atoms): 1,650 s on 32 vCPUs (AMD EPYC).", "r²SCAN bands of the undoped cell in VASP (64 atoms): 1,518 s on 32 vCPUs (AMD EPYC).", "r²SCAN bands of the undoped cell with carriers in a uniform background in VASP (64 atoms): 1,380 s on 32 vCPUs (Intel Xeon).", "TASK bands of the doped cell in VASP (64 atoms): 1,091 s on 32 vCPUs (Intel Xeon).", "TASK bands of the undoped cell in VASP (64 atoms): 1,392 s on 32 vCPUs (AMD EPYC).", "TASK bands of the undoped cell with carriers in a uniform background in VASP (64 atoms): 1,741 s on 32 vCPUs (Intel Xeon).", "LAK bands of the doped cell in VASP (64 atoms): 1,236 s on 32 vCPUs (AMD EPYC).", "LAK bands of the undoped cell in VASP (64 atoms): 859 s on 32 vCPUs (AMD EPYC).", "LAK bands of the undoped cell with carriers in a uniform background in VASP (64 atoms): 1,594 s on 32 vCPUs (AMD EPYC).", "HSE06 bands of the doped cell in VASP (64 atoms): 9,864 s on 32 vCPUs (AMD EPYC).", "HSE06 bands of the undoped cell in VASP (64 atoms): 11,531 s on 32 vCPUs (AMD EPYC).", "HSE06 bands of the undoped cell with carriers in a uniform background in VASP (64 atoms): 10,485 s on 32 vCPUs (Intel Xeon)."]}